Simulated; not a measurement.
{"formula": "SrRh6Sb3As", "space_group": "P-6m2", "property": "optical response and colour of a metal", "method": {"name": "r²SCAN", "program": "dft", "known_error": "In our tests on 21 metals, its reflectance near 633 nm missed the measured one by 4 percentage points in the median, but by 19 to 28 in copper, TiN and AuAl₂, and in an earlier test by 38 in VN."}, "notes": ["The spectrum is that of independent particles, without local fields or spin–orbit coupling. The free electrons' damping isn't calculated, but taken as 0.1 eV. The transitions between bands are smeared by 0.1 eV, and their lifetimes, which would smooth peaks and dips, are left out.", "A reflectance is a flat surface's at normal incidence, and the colour is that of its mirror reflection in daylight. They and ε are means over polarisations. The film is free-standing and has that mean ε, and the sunlight is AM1.5G. The sphere is far smaller than the wavelength, and a value for a range is a mean over photon energy.", "The lowest plasmon is taken as the first energy at which ε₁ rises through zero with an ε₂ under 2, or under 5 if that zero is sharp. The strongest peak of energy loss can lie far higher. Over 8 eV ε₁ often grazes zero, so the plasmon can be many eV wide, and another zero could have counted. Its energy hasn't been tested against measurement."], "structure": {"cell": {"a": 7.515, "c": 3.987}, "sites": [["Sr", "1a", 0, 0, 0], ["Rh", "3j", 0.5286, 0.4714, 0], ["Rh", "3k", 0.2083, 0.7917, 0.5], ["Sb", "3k", 0.809, 0.191, 0.5], ["As", "1c", "1/3", "2/3", 0]], "relaxed_in": "r²SCAN", "starting_structure": "a calculated one from the Open Quantum Materials Database"}, "values": {"unscreened_plasma_energy_of_free_electrons_eV": 3.08, "polarisation_of_plasmon_and_onset": "none, as they are those of the mean ε", "lowest_plasmon_eV": 17.79, "interband_onset_eV": null, "reflectance_percent": {"450 nm": 49, "550 nm": 52, "633 nm": 51, "650 nm": 50}, "permittivity_at_633_nm": {"ε1": 7.5, "ε2": 22}, "interband_ε2": {"0.5 eV": 31, "0.75 eV": 32, "1 eV": 22, "1.25 eV": 22, "1.5 eV": 22, "2 eV": 22, "3 eV": 14, "5 eV": 8.0}, "colour_CIELAB": {"L*": 77, "a*": -3, "b*": 3, "C*": 4}, "sunlight_absorbed_by_an_opaque_piece_percent": 48, "daylight_through_a_10_nm_film_percent": 21, "width_of_hyperbolic_range_eV": 0.0, "absorption_of_a_small_sphere_in_water_um2_per_um3": {"400 to 700 nm": 14, "700 to 1350 nm": 4.8}, "mean_interband_ε2_from_800_to_2500_nm": 24}, "ground_state": {"method": "r²SCAN", "program": "dft", "energy_above_hull_meV_per_atom": 26, "magnetic_order": "none"}, "notes_on_the_results": {"notes": ["The free electrons' plasma energy is 3.08 eV (3.1 across c and 3.0 along c). The mean ε₁ first rises through zero at 0.61 eV, but with an ε₂ of 29 that is too damped to count as a plasmon. The lowest zero that is sharp, or has little loss, is the plasmon at 17.79 eV. By axis, the lowest plasmons are: none under 8 eV (a zero at 0.66 eV is too damped) across c and 7.36 eV (a zero at 0.52 eV is too damped) along c.", "The mean ε₂ of the transitions between bands is already over 1 at 0.3 eV, the lowest energy that is looked at, so no onset is given. A clear window, in which it stays under 1 just above the plasmon, is looked for only where the plasmon lies under 5 eV.", "The absorption of a small sphere of it in water has no strong, clear peak between 0.5 and 5 eV, but rises to 57 μm² per μm³ by 5 eV. The sphere's plasmon needs ε₁ near −3.5 and a small ε₂.", "From 6.54 eV to 7.21 eV, ε₁ is negative for one polarisation and positive for another, and that is the widest of several such stretches. But to count as hyperbolic it has to be larger in size than ε₂ in both, and no such range is 0.05 eV wide. Within that stretch it comes nearest at 6.68 eV, where ε is 1.0 + 6.5i across c and −1.6 + 7.1i along c."]}, "run_times": {"this_property": ["r²SCAN single point with independent-particle optics (11 atoms, 396 k-points, 181 bands, k·p interpolation between the k-points): 2.0 min on 4 vCPUs (AMD EPYC)."]}}